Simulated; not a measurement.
{"formula": "RbNaNpF6", "space_group": "P-31c", "property": "magnetic ordering temperature, exchange couplings and magnons", "method": {"name": "r²SCAN+U (U = 1 eV on Np) fit to collinear orders' energies, with a classical Monte Carlo", "program": "The DFT code and UppASD 6.0.2", "known_error": "Our tests had too few crystals with such spins to give its error."}, "notes": ["These values belong to the calculated collinear order, which may well not be the real one, and another order would have others.", "The couplings are from the energies of collinear orders, with the relaxed crystal held. 10 runs were made, in cells of up to 36 atoms. The k-meshes have 15 to 32 points.", "The remaining notes are on the crystal's structure and ground state.", "The ground state's moments on neptunium are the spins alone, without the orbital moments that spin–orbit coupling brings. The real moments on neptunium, and their order, may be quite different, or they may vanish.", "With spin–orbit coupling a gap in r²SCAN+U is usually too narrow, so it needn't be nearer the real one than the gap without.", "r²SCAN+U can choose the wrong magnetic order, or give one to a crystal that really has none."], "caution": "Some of these results are doubtful; see the notes after them.", "structure": {"cell": {"a": 6.035, "c": 11.65}, "sites": [["Rb", "2b", 0, 0, 0], ["Na", "2c", "1/3", "2/3", 0.25], ["Np", "2d", "2/3", "1/3", 0.25], ["F", "12i", 0.0167, 0.3796, 0.649]], "relaxed_in": "r²SCAN+U (U = 1 eV on Np)", "starting_structure": "a calculated one from the Alexandria database"}, "values": {"curie_temperature_K": null}, "ground_state": {"method": "r²SCAN+U", "program": "dft", "energy_above_hull_meV_per_atom": 60, "magnetic_order": "ferromagnetic", "kind_of_order_is_decided_in_this_method": false}, "notes_on_the_results": {"notes": ["Because of the f moments of Np, none of the figures below is given as a value.", "They are fitted to E = −Σ J e·e over pairs of unit vectors, so a positive J favours parallel spins. There are 3 couplings, out to 9.1 Å, which take in those of longer bonds. The fit misses the energies by 0.00 meV per spin, where those energies span 0.01 meV per spin. The spins are Np 3.0 μB, by the orders' net moments. Spin–orbit coupling is left out, and the functional describes the f moments of Np badly, so what follows may be far from the truth.", "No coupling reaches 0.01 meV, so its spins are as good as free, and there are no values.", "The remaining notes are on the crystal's structure and ground state.", "The magnetic order is undecided, since the lowest states are too close to rank with confidence."]}, "run_times": {"this_property": ["r²SCAN+U single point, 3 runs (spin-polarised): from 38 s (18 atoms, 32 k-points) to 90 s (36 atoms, 16 k-points) on 4 vCPUs (Intel Xeon), summing to 2.9 min.", "r²SCAN+U single point, 7 runs (36 atoms, spin-polarised): from 20 s to 64 s (both of those: 16 k-points) on 16 vCPUs (Intel Xeon), summing to 4.5 min.", "Together these used 83 vCPU-minutes."]}}